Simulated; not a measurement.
{"series": "recombinative desorption, as the cover of the other sites changes (reaction: Cl* + H* → HCl(g); crystal: Si; face: (001)-2×1; a guest atom: with one Sb atom just under the site; at neighbouring atoms of two dimers in one row (Si–Cl and Si–H))", "what_changes": "the cover of the other sites", "about": "These values are gathered from the members' own records, and the series may have further members that aren't given here. A pair of members is compared in the methods that have both. The methods disagree on it if two put it in opposite orders, each by more than any stated margin, and it's otherwise too close to tell if one is within that margin. Signs are counted likewise. A percentage is null where the mean size is within the margin. Agreement between methods doesn't show that they're right.", "quantities": [{"quantity": "the barrier from the lowest earlier minimum on the surface to the saddle, in eV", "methods_and_checks": ["Plane-wave PAW DFT on slabs in the DFT code, with no zero-point terms. A learned potential proposed the structures, r²SCAN+rVV10 converged them, and any other method is a single point on those. This sort of step missed our check against measurements. Against 6 measured barriers to the desorption of H₂ from Si, Ge and diamond, and of HCl and HBr from Ge, with zero-point terms added and the lowest of our mechanisms for each, r²SCAN+rVV10 was off by 0.33 eV on average (15% of their mean size), and too high in 4. On the same structures the error was 0.34 eV (15%) in HSE06-D3(BJ), 0.43 eV (19%) in rev-vdW-DF2, 0.49 eV (21%) in RPBE. Of 8 differences over 0.3 eV between those cases, r²SCAN+rVV10 had the right sign in 8, and was off by 0.63 eV (39%) on average. Most of the references rest on desorption peaks with an assumed prefactor, and are uncertain by about 15%. The largest misses, on diamond, are each for one mechanism. RPBE has no dispersion term, so can put a state that dispersion binds, as it does a large adsorbed molecule, far too high. The methods' agreement is therefore also counted without it."], "members": [{"member": "H", "note": "Its own record lists a doubt.", "r²SCAN+rVV10": 1.97, "HSE06-D3(BJ)": 1.88, "rev-vdW-DF2": 1.83, "RPBE": 1.88}, {"member": "none", "note": "Its own record lists a doubt. Its saddle is very loose, or another motion's. The program warned of one of its states in HSE06-D3(BJ).", "r²SCAN+rVV10": 2.58, "HSE06-D3(BJ)": 2.48, "rev-vdW-DF2": 2.26, "RPBE": 2.27}], "agreement": {"margin": 0.03, "all methods but RPBE": {"on_each_member's_sign": {"agree": 2, "disagree": 0}, "on_each_pair's_order": {"agree": 1, "disagree": 0}}, "all methods": {"on_each_member's_sign": {"agree": 2, "disagree": 0}, "on_each_pair's_order": {"agree": 1, "disagree": 0}}, "HSE06-D3(BJ) against r²SCAN+rVV10": {"on_each_member's_sign": {"agree": 2, "disagree": 0}, "on_each_pair's_order": {"agree": 1, "disagree": 0}, "mean_difference": -0.095, "mean_absolute_difference_as_percent_of_the_mean_size": 4.2, "mean_absolute_difference_in_changes_between_members_as_percent_of_their_mean_size": 1.6}, "rev-vdW-DF2 against r²SCAN+rVV10": {"on_each_member's_sign": {"agree": 2, "disagree": 0}, "on_each_pair's_order": {"agree": 1, "disagree": 0}, "mean_difference": -0.23, "mean_absolute_difference_as_percent_of_the_mean_size": 10.1, "mean_absolute_difference_in_changes_between_members_as_percent_of_their_mean_size": 29.5}, "RPBE against r²SCAN+rVV10": {"on_each_member's_sign": {"agree": 2, "disagree": 0}, "on_each_pair's_order": {"agree": 1, "disagree": 0}, "mean_difference": -0.2, "mean_absolute_difference_as_percent_of_the_mean_size": 8.8, "mean_absolute_difference_in_changes_between_members_as_percent_of_their_mean_size": 36.1}}}, {"quantity": "the largest rise on the whole way from the reactants to the products, any desorption included, in eV", "methods_and_checks": ["Plane-wave PAW DFT on slabs in the DFT code, with no zero-point terms. A learned potential proposed the structures, r²SCAN+rVV10 converged them, and any other method is a single point on those. This sort of step missed our check against measurements. Against 6 measured barriers to the desorption of H₂ from Si, Ge and diamond, and of HCl and HBr from Ge, with zero-point terms added and the lowest of our mechanisms for each, r²SCAN+rVV10 was off by 0.33 eV on average (15% of their mean size), and too high in 4. On the same structures the error was 0.34 eV (15%) in HSE06-D3(BJ), 0.43 eV (19%) in rev-vdW-DF2, 0.49 eV (21%) in RPBE. Of 8 differences over 0.3 eV between those cases, r²SCAN+rVV10 had the right sign in 8, and was off by 0.63 eV (39%) on average. Most of the references rest on desorption peaks with an assumed prefactor, and are uncertain by about 15%. The largest misses, on diamond, are each for one mechanism. RPBE has no dispersion term, so can put a state that dispersion binds, as it does a large adsorbed molecule, far too high. The methods' agreement is therefore also counted without it."], "members": [{"member": "H", "note": "Its own record lists a doubt.", "r²SCAN+rVV10": 2.09, "HSE06-D3(BJ)": 1.94, "rev-vdW-DF2": 1.96, "RPBE": 1.88}, {"member": "none", "note": "Its own record lists a doubt. The program warned of one of its states in HSE06-D3(BJ).", "r²SCAN+rVV10": 2.92, "HSE06-D3(BJ)": 2.88, "rev-vdW-DF2": 2.59, "RPBE": 2.29}], "agreement": {"margin": 0.03, "all methods but RPBE": {"on_each_member's_sign": {"agree": 2, "disagree": 0}, "on_each_pair's_order": {"agree": 1, "disagree": 0}}, "all methods": {"on_each_member's_sign": {"agree": 2, "disagree": 0}, "on_each_pair's_order": {"agree": 1, "disagree": 0}}, "HSE06-D3(BJ) against r²SCAN+rVV10": {"on_each_member's_sign": {"agree": 2, "disagree": 0}, "on_each_pair's_order": {"agree": 1, "disagree": 0}, "mean_difference": -0.095, "mean_absolute_difference_as_percent_of_the_mean_size": 3.8, "mean_absolute_difference_in_changes_between_members_as_percent_of_their_mean_size": 13.3}, "rev-vdW-DF2 against r²SCAN+rVV10": {"on_each_member's_sign": {"agree": 2, "disagree": 0}, "on_each_pair's_order": {"agree": 1, "disagree": 0}, "mean_difference": -0.23, "mean_absolute_difference_as_percent_of_the_mean_size": 9.2, "mean_absolute_difference_in_changes_between_members_as_percent_of_their_mean_size": 24.1}, "RPBE against r²SCAN+rVV10": {"on_each_member's_sign": {"agree": 2, "disagree": 0}, "on_each_pair's_order": {"agree": 1, "disagree": 0}, "mean_difference": -0.42, "mean_absolute_difference_as_percent_of_the_mean_size": 16.8, "mean_absolute_difference_in_changes_between_members_as_percent_of_their_mean_size": 50.6}}}, {"quantity": "the reaction energy, in eV", "methods_and_checks": ["Plane-wave PAW DFT on slabs in the DFT code, with no zero-point terms. A learned potential proposed the structures, r²SCAN+rVV10 converged them, and any other method is a single point on those. This sort of step missed our check against measurements. Against 6 measured barriers to the desorption of H₂ from Si, Ge and diamond, and of HCl and HBr from Ge, with zero-point terms added and the lowest of our mechanisms for each, r²SCAN+rVV10 was off by 0.33 eV on average (15% of their mean size), and too high in 4. On the same structures the error was 0.34 eV (15%) in HSE06-D3(BJ), 0.43 eV (19%) in rev-vdW-DF2, 0.49 eV (21%) in RPBE. Of 8 differences over 0.3 eV between those cases, r²SCAN+rVV10 had the right sign in 8, and was off by 0.63 eV (39%) on average. Most of the references rest on desorption peaks with an assumed prefactor, and are uncertain by about 15%. The largest misses, on diamond, are each for one mechanism. RPBE has no dispersion term, so can put a state that dispersion binds, as it does a large adsorbed molecule, far too high. The methods' agreement is therefore also counted without it."], "members": [{"member": "H", "note": "Its own record lists a doubt.", "r²SCAN+rVV10": 2.09, "HSE06-D3(BJ)": 1.94, "rev-vdW-DF2": 1.96, "RPBE": 1.6}, {"member": "none", "note": "Its own record lists a doubt. The program warned of one of its states in HSE06-D3(BJ).", "r²SCAN+rVV10": 2.92, "HSE06-D3(BJ)": 2.88, "rev-vdW-DF2": 2.59, "RPBE": 2.29}], "agreement": {"margin": 0.03, "all methods but RPBE": {"on_each_member's_sign": {"agree": 2, "disagree": 0}, "on_each_pair's_order": {"agree": 1, "disagree": 0}}, "all methods": {"on_each_member's_sign": {"agree": 2, "disagree": 0}, "on_each_pair's_order": {"agree": 1, "disagree": 0}}, "HSE06-D3(BJ) against r²SCAN+rVV10": {"on_each_member's_sign": {"agree": 2, "disagree": 0}, "on_each_pair's_order": {"agree": 1, "disagree": 0}, "mean_difference": -0.095, "mean_absolute_difference_as_percent_of_the_mean_size": 3.8, "mean_absolute_difference_in_changes_between_members_as_percent_of_their_mean_size": 13.3}, "rev-vdW-DF2 against r²SCAN+rVV10": {"on_each_member's_sign": {"agree": 2, "disagree": 0}, "on_each_pair's_order": {"agree": 1, "disagree": 0}, "mean_difference": -0.23, "mean_absolute_difference_as_percent_of_the_mean_size": 9.2, "mean_absolute_difference_in_changes_between_members_as_percent_of_their_mean_size": 24.1}, "RPBE against r²SCAN+rVV10": {"on_each_member's_sign": {"agree": 2, "disagree": 0}, "on_each_pair's_order": {"agree": 1, "disagree": 0}, "mean_difference": -0.56, "mean_absolute_difference_as_percent_of_the_mean_size": 22.4, "mean_absolute_difference_in_changes_between_members_as_percent_of_their_mean_size": 16.9}}}]}